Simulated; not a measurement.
{"material": "amorphous SiO₂/largely crystalline HfO₂ with an oxide layer of 75% Ag and 25% C", "family": "dipole layers between amorphous silica and largely crystalline hafnia", "design": {"dopant": "C", "codopant": "Ag", "share": 75}, "added_cations_1e14_per_cm2": {"Ag": 5.44, "C": 1.81}, "method": "Learned potentials made this structure. NEP89 quenched the two films, and PET-MAD relaxed them, and then, with every mass set to 25 u, melted the middle of the stack at 5000 K, held it at 3200 K for 4.5 ps, cooled it to 1400 K in 9 ps and then to 100 K, and relaxed it. r²SCAN at 500 eV (PAW, Γ point, dipole correction) then relaxed it for up to 12 steps, towards 0.12 eV/Å. Atoms tagged 0 stayed where the potentials put them, and those tagged 2 moved as one body. The undoped stacks' and crystalline oxides' values were calculated beforehand in the DFT code, with the same PAW files. A threshold shift is the vacuum step of a blank, which is the same stack with a layer of HfO₂, less this stack's. In trials with C alone, no chain of bonds joined the silica to the hafnia in 12 of 16 cells. The shift of such a cell is that of two separate faces with the oxide between them, and not of a bonded gate stack. About half of the carbon was free CO₂.", "check_against_measurements": "This method missed its check: for six elements, differences between mean shifts were 0.32 V off, where 0.25 was allowed and predicting no change gives 0.44. That supports a large change's direction, and not its size. The other quantities are unchecked. No measured shift was compared for Ag. No measured shift was compared for C.", "limits": "There is no silicon channel, gate metal or fixed charge, and the layer was put at the interface by hand. The potentials have no explicit long-range electrostatics. PET-MAD's energies favour large dipoles more than r²SCAN's do, so it probably exaggerates differences between layers. The slab's free faces can set its gap. The melt's height is fixed by an assumed volume for each oxide, which the added thickness mostly repeats.", "note": "This is one small glass. Its step scatters from glass to glass by 0.6 to 1.2 V, depending on the layer, so only the mean of many is a prediction. A state's shares are as the DFT code divides it among the atoms, and another division would give other shares.", "zero_of_the_shifts": "The blank only adds HfO₂ to HfO₂, which should shift nothing, yet its vacuum step lies 0.26 ± 0.05 V from that of the stack with no layer, for an unknown cause. So the zero of these shifts is unsure by about that much, and those from the blank were mostly more negative than the measured ones.", "threshold_shift_of_all_cells_V": {"mean": -0.906, "standard_error": 0.093, "cells": 125, "mean_from_the_stack_with_no_layer": -0.631}, "r2SCAN": {"vacuum_step_hafnia_less_silica_eV": 0.417, "slab_gap_eV": 2.432, "highest_filled_state_shares": {"O": 0.51, "Si": 0.0, "Hf": 0.04, "Ag": 0.45, "C": 0.0}, "lowest_empty_state_shares": {"O": 0.42, "Si": 0.01, "Hf": 0.08, "Ag": 0.49, "C": 0.0}, "threshold_shift_V": -2.344, "largest_force_left_eV_per_angstrom": 0.151, "dopants": {"Ag": {"effective_coordination_number": 3.0, "oxygen_bond_angstrom": 2.3, "share_of_its_oxygens_on_Si": 0.12, "share_of_its_oxygens_on_Hf": 0.94}, "C": {"effective_coordination_number": 2.97, "oxygen_bond_angstrom": 1.282, "share_of_its_oxygens_on_Si": 0.0, "share_of_its_oxygens_on_Hf": 1.0}}, "Si_O_Si_bridges": 46, "oxygens_on_one_Si": 4, "O_O_bonds": 0}, "structure_from_the_learned_potentials": {"cell_angstrom": [10.5, 10.5, 29.0], "elements": "O O O O Si O O Si Si Si O O Si O O O O Si Si O O O O O Si Si O Si O O O O O Si Si Si O Si Si Si Si O O O O O O Si O O O O O O O O O O Si Si Si O O Si O O Si O O O Si O O O O O Hf O O Hf O O O O Hf O O O O O O O Hf O Hf O Hf O O Hf O O Hf Hf Hf Hf O Hf Hf O O Hf O O Hf O O O O O O Hf Hf O Hf O O O O O Hf Hf Hf O O Hf O Hf O O Hf O O O Ag O O O O Ag O C C O Ag Ag Ag O Ag", "tags": "101101000001100010010001011001010111111110001101100101011110111010010001211112222122122111112211122211121112211212122121211121121212222212211222111111111111111", "positions_angstrom": [[2.65, 7.058, 9.961], [8.428, 9.501, 7.483], [1.159, 2.484, 9.752], [0.895, 6.231, 13.032], [6.46, 1.243, 6.006], [4.123, 2.986, 12.596], [7.334, 5.438, 5.723], [0.918, 10.482, 6.52], [5.293, 10.36, 8.251], [8.407, 6.592, 6.182], [3.147, 2.494, 6.089], [9.095, 4.991, 12.339], [6.621, 8.001, 11.083], [2.041, 4.934, 6.06], [6.105, 4.55, 7.973], [6.341, 0.931, 7.599], [5.216, 10.483, 9.87], [0.314, 2.493, 8.333], [7.405, 8.448, 8.178], [2.117, 9.922, 10.159], [0.814, 1.424, 7.243], [8.409, 8.034, 5.351], [5.873, 8.886, 7.79], [4.597, 5.292, 10.139], [0.693, 5.272, 6.927], [6.328, 0.284, 11.022], [6.104, 1.511, 12.03], [3.574, 0.929, 6.134], [9.287, 2.164, 8.726], [5.256, 2.936, 10.055], [3.861, 0.274, 7.61], [3.645, 10.478, 12.54], [2.281, 0.068, 5.622], [0.772, 9.467, 9.331], [2.172, 7.284, 13.072], [0.172, 5.12, 12.073], [7.199, 6.762, 11.91], [1.119, 6.682, 9.646], [9.091, 1.173, 9.988], [7.535, 5.339, 12.642], [2.279, 10.117, 11.764], [7.872, 6.982, 7.674], [10.147, 10.115, 5.572], [5.003, 0.852, 5.336], [6.568, 9.422, 11.94], [0.264, 8.024, 9.828], [0.218, 3.897, 7.592], [5.469, 2.991, 11.705], [1.526, 1.109, 12.082], [9.927, 5.966, 6.156], [1.153, 6.205, 8.155], [5.091, 7.751, 10.655], [7.592, 0.254, 5.346], [1.688, 8.725, 12.424], [3.555, 4.084, 8.1], [7.625, 0.633, 10.149], [3.444, 6.592, 12.316], [6.543, 4.159, 12.098], [0.692, 2.316, 11.32], [6.264, 4.364, 6.341], [3.959, 6.621, 10.764], [10.105, 10.45, 9.791], [0.444, 5.546, 10.546], [4.898, 4.13, 9.014], [9.609, 1.948, 11.325], [6.743, 2.852, 5.892], [3.355, 4.049, 6.474], [0.883, 3.658, 12.196], [0.94, 9.397, 7.724], [4.732, 4.597, 5.786], [8.635, 9.6, 5.873], [7.517, 8.349, 9.79], [4.616, 9.544, 21.848], [3.381, 9.497, 17.997], [2.9, 4.724, 15.354], [3.409, 4.371, 20.013], [7.235, 5.49, 16.188], [7.384, 0.797, 23.608], [2.086, 9.542, 21.642], [0.844, 2.544, 23.23], [7.384, 7.8, 23.62], [7.341, 3.704, 16.79], [7.384, 4.293, 23.614], [4.941, 4.298, 23.657], [2.161, 9.692, 19.582], [4.941, 7.792, 23.659], [4.62, 2.546, 21.843], [8.559, 7.945, 19.946], [6.008, 0.432, 18.485], [5.524, 6.217, 16.793], [8.608, 0.605, 19.955], [1.035, 1.051, 19.363], [6.089, 2.544, 23.237], [9.863, 9.543, 21.851], [3.24, 1.614, 13.792], [8.492, 9.52, 17.82], [2.497, 2.524, 19.462], [4.942, 0.796, 23.659], [7.335, 6.053, 21.659], [6.088, 9.544, 23.24], [2.873, 6.568, 17.638], [8.663, 6.003, 17.447], [7.232, 9.585, 19.465], [0.839, 6.044, 23.233], [9.861, 0.619, 18.355], [2.147, 5.921, 19.536], [1.811, 0.255, 14.756], [3.501, 7.794, 22.128], [6.084, 6.045, 23.24], [8.625, 4.3, 19.961], [5.184, 9.215, 16.281], [8.748, 7.796, 22.141], [3.422, 0.745, 20.064], [7.334, 9.546, 21.655], [9.712, 4.325, 18.402], [4.618, 6.046, 21.84], [10.196, 4.298, 23.661], [9.539, 2.462, 17.821], [2.138, 7.797, 23.606], [3.948, 2.403, 18.063], [9.864, 6.048, 21.847], [9.6, 7.788, 18.211], [4.446, 0.555, 17.245], [5.916, 8.054, 19.041], [3.504, 4.295, 22.125], [0.299, 6.281, 18.91], [4.552, 1.251, 15.196], [2.091, 2.547, 21.642], [2.999, 7.76, 19.98], [2.138, 4.291, 23.599], [1.675, 6.438, 16.067], [3.506, 0.794, 22.125], [8.752, 4.296, 22.14], [10.197, 0.796, 23.66], [9.867, 2.548, 21.847], [0.843, 9.542, 23.232], [0.072, 7.516, 16.315], [8.754, 0.796, 22.137], [2.137, 0.792, 23.596], [0.469, 9.173, 18.683], [4.626, 7.88, 17.615], [2.088, 6.051, 21.646], [10.195, 7.792, 23.664], [7.34, 2.55, 21.653], [6.828, 2.547, 19.361], [2.265, 1.021, 16.793], [0.213, 0.33, 16.3], [0.754, 4.556, 15.772], [1.822, 2.883, 14.699], [6.136, 2.494, 15.693], [1.172, 3.979, 18.882], [1.85, 4.009, 15.269], [1.439, 0.545, 15.972], [2.518, 7.499, 14.623], [10.341, 9.097, 14.776], [6.76, 5.867, 19.505], [4.854, 4.317, 17.756], [7.378, 5.562, 14.217], [5.282, 9.369, 14.103]]}, "structure_after_r2SCAN": {"cell_angstrom": [10.5, 10.5, 29.0], "elements": "O O O O Si O O Si Si Si O O Si O O O O Si Si O O O O O Si Si O Si O O O O O Si Si Si O Si Si Si Si O O O O O O Si O O O O O O O O O O Si Si Si O O Si O O Si O O O Si O O O O O Hf O O Hf O O O O Hf O O O O O O O Hf O Hf O Hf O O Hf O O Hf Hf Hf Hf O Hf Hf O O Hf O O Hf O O O O O O Hf Hf O Hf O O O O O Hf Hf Hf O O Hf O Hf O O Hf O O O Ag O O O O Ag O C C O Ag Ag Ag O Ag", "tags": "101101000001100010010001011001010111111110001101100101011110111010010001211112222122122111112211122211121112211212122121211121121212222212211222111111111111111", "positions_angstrom": [[2.738, 7.107, 9.874], [8.428, 9.501, 7.483], [1.164, 2.47, 9.744], [0.946, 6.209, 13.018], [6.46, 1.243, 6.006], [4.189, 3.02, 12.566], [7.334, 5.438, 5.723], [0.918, 10.482, 6.52], [5.293, 10.36, 8.251], [8.407, 6.592, 6.182], [3.147, 2.494, 6.089], [9.173, 4.976, 12.18], [6.672, 8.005, 11.056], [2.041, 4.934, 6.06], [6.105, 4.55, 7.973], [6.341, 0.931, 7.599], [5.228, 10.477, 9.862], [0.314, 2.493, 8.333], [7.405, 8.448, 8.178], [2.134, 9.922, 10.145], [0.814, 1.424, 7.243], [8.409, 8.034, 5.351], [5.873, 8.886, 7.79], [4.61, 5.285, 10.134], [0.693, 5.272, 6.927], [6.343, 0.266, 11.017], [6.123, 1.502, 12.01], [3.574, 0.929, 6.134], [9.287, 2.164, 8.726], [5.248, 2.908, 10.012], [3.861, 0.274, 7.61], [3.722, 10.474, 12.469], [2.281, 0.068, 5.622], [0.784, 9.463, 9.339], [2.23, 7.259, 13.107], [0.264, 5.098, 12.042], [7.275, 6.737, 11.801], [1.203, 6.694, 9.64], [9.1, 1.165, 9.988], [7.615, 5.302, 12.492], [2.322, 10.11, 11.754], [7.872, 6.982, 7.674], [10.147, 10.115, 5.572], [5.003, 0.852, 5.336], [6.611, 9.41, 11.907], [0.309, 8.009, 9.84], [0.218, 3.897, 7.592], [5.513, 2.982, 11.653], [1.548, 1.07, 12.065], [9.927, 5.966, 6.156], [1.153, 6.205, 8.155], [5.151, 7.744, 10.611], [7.592, 0.254, 5.346], [1.755, 8.707, 12.418], [3.555, 4.084, 8.1], [7.629, 0.644, 10.134], [3.48, 6.605, 12.277], [6.638, 4.126, 11.934], [0.722, 2.283, 11.327], [6.264, 4.364, 6.341], [4.0, 6.639, 10.738], [10.098, 10.43, 9.773], [0.631, 5.511, 10.534], [4.898, 4.13, 9.014], [9.637, 1.918, 11.327], [6.743, 2.852, 5.892], [3.355, 4.049, 6.474], [0.935, 3.624, 12.196], [0.94, 9.397, 7.724], [4.732, 4.597, 5.786], [8.635, 9.6, 5.873], [7.57, 8.379, 9.77], [4.766, 9.385, 21.517], [3.407, 9.307, 17.665], [2.749, 4.727, 15.056], [3.49, 4.218, 19.675], [7.314, 5.334, 15.994], [7.535, 0.639, 23.277], [2.237, 9.383, 21.311], [0.995, 2.386, 22.9], [7.534, 7.641, 23.289], [7.884, 3.598, 16.571], [7.534, 4.134, 23.283], [5.091, 4.139, 23.326], [2.252, 9.518, 19.284], [5.091, 7.633, 23.328], [4.77, 2.388, 21.512], [8.731, 7.792, 19.613], [6.143, 0.327, 18.303], [5.618, 6.033, 16.642], [8.704, 0.462, 19.657], [1.101, 0.832, 19.244], [6.24, 2.386, 22.906], [10.013, 9.385, 21.52], [3.428, 1.599, 13.799], [8.571, 9.404, 17.505], [2.52, 2.359, 19.159], [5.093, 0.638, 23.328], [7.486, 5.894, 21.328], [6.238, 9.385, 22.909], [3.062, 6.312, 17.398], [8.658, 5.981, 17.211], [7.352, 9.412, 19.195], [0.989, 5.886, 22.902], [9.996, 0.432, 18.125], [2.225, 5.718, 19.217], [2.121, 0.146, 14.695], [3.652, 7.636, 21.797], [6.234, 5.887, 22.909], [8.805, 4.149, 19.587], [5.359, 9.077, 16.183], [8.899, 7.637, 21.81], [3.554, 0.577, 19.666], [7.484, 9.387, 21.324], [9.754, 4.122, 17.94], [4.769, 5.888, 21.509], [10.347, 4.14, 23.33], [9.831, 2.227, 17.492], [2.288, 7.639, 23.275], [4.092, 2.331, 17.836], [10.015, 5.889, 21.516], [9.65, 7.701, 17.814], [4.543, 0.411, 17.16], [6.002, 7.916, 18.866], [3.655, 4.137, 21.794], [0.574, 6.119, 18.034], [4.762, 1.269, 15.173], [2.241, 2.388, 21.311], [3.133, 7.589, 19.645], [2.288, 4.133, 23.268], [1.556, 6.312, 16.051], [3.656, 0.636, 21.794], [8.902, 4.138, 21.809], [10.348, 0.637, 23.329], [10.017, 2.39, 21.516], [0.993, 9.383, 22.901], [-0.003, 7.49, 15.867], [8.905, 0.637, 21.806], [2.288, 0.634, 23.265], [0.592, 8.982, 18.355], [4.69, 7.709, 17.469], [2.238, 5.892, 21.315], [10.346, 7.634, 23.333], [7.49, 2.392, 21.322], [6.869, 2.505, 19.091], [2.325, 0.976, 16.745], [0.378, 0.128, 16.06], [0.679, 4.378, 15.664], [1.856, 2.735, 14.634], [6.514, 2.283, 15.78], [1.18, 3.844, 18.718], [1.78, 3.908, 15.107], [1.597, 0.428, 15.86], [2.565, 7.455, 14.647], [10.525, 9.079, 14.348], [6.776, 5.578, 19.239], [4.901, 4.182, 17.409], [7.437, 5.498, 14.052], [4.905, 9.169, 14.081]]}, "run_times": ["melt and quench of 2 cells with the learned potential PET-MAD, 64 runs (159 atoms): 2,135 to 7,452 s each on 4 vCPUs (AMD EPYC, Intel Xeon).", "r²SCAN relaxation, 126 runs (159 atoms): 114 to 886 s each on 16 vCPUs (AMD EPYC, Intel Xeon).", "HSE06 single point, 4 runs (159 atoms): 567 to 666 s each on 16 vCPUs (AMD EPYC, Intel Xeon)."]}